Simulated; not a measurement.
{"series": "Loss of a proton from Sr(II) with 1 × malonate, at a net charge of q", "what_changes": "the net charge q, by protons", "about": "These values are gathered from the members' own records, and the series may have further members that aren't given here. A pair of members is compared in the methods that have both. The methods disagree on it if two put it in opposite orders, each by more than any stated margin, and it's otherwise too close to tell if one is within that margin. Signs are counted likewise. A percentage is null where the mean size is within the margin. Agreement between methods doesn't show that they're right.", "quantities": [{"quantity": "pKa, with 12 outer waters", "methods_and_checks": ["Single points in def2-TZVPD and SMD water, with any CCSD(T) in a local approximation (DLPNO) and near its basis limit, on B3LYP-D4's structures and vibrations of the lowest forms that a learned potential proposed, at 25 °C. Any CCSD(T) has ωB97M-V's outer waters. All methods share their arrangements, which scatter by about 6 kJ/mol a solute, so small differences between members may be chance. Against 183 pKa values of complexes and oxoacids that were measured, or follow from measured constants, ωB97M-V's values with 12 outer waters were 1.6 powers of ten off on average (26% of their mean size), with a mean error of −0.3. The other methods' average misses were: PBE0-D3(BJ) 2.2, r²SCAN-D4 2.6, CCSD(T) 2.1 (on 81). Between like-charged cases that differ only in the ion or the ligand, the 1548 changes were off by 55% of their measured mean size, and 90% of the 1221 of a power of ten or more had the right sign. Within one oxidation state, the 563 changes were off by 80% of their measured mean size, and 85% of the 362 of a power of ten or more had the right sign. The check of ωB97M-V, whose marks were 2 powers of ten, 50% and 85%, was missed. "], "members": [{"member": "q = +1", "note": "[Sr(C₃H₃O₄)(H₂O)₆]⁺ + H₂O ⇌ [Sr(C₃H₂O₄)(H₂O)₇] + H⁺.", "ωB97M-V": 2.9, "PBE0-D3(BJ)": 2.1, "r²SCAN-D4": 1.4}, {"member": "q = 0", "note": "[Sr(C₃H₂O₄)(H₂O)₇] ⇌ [Sr(C₃H₂O₄)(OH)(H₂O)₅]⁻ + H₂O + H⁺.", "ωB97M-V": 13.7, "PBE0-D3(BJ)": 13.0, "r²SCAN-D4": 11.6}], "agreement": {"margin": 0.5, "all methods": {"on_each_member's_sign": {"agree": 2, "disagree": 0}, "on_each_pair's_order": {"agree": 1, "disagree": 0}}, "PBE0-D3(BJ) against ωB97M-V": {"on_each_member's_sign": {"agree": 2, "disagree": 0}, "on_each_pair's_order": {"agree": 1, "disagree": 0}, "mean_difference": -0.75, "mean_absolute_difference_as_percent_of_the_mean_size": 9.0, "mean_absolute_difference_in_changes_between_members_as_percent_of_their_mean_size": 0.9}, "r²SCAN-D4 against ωB97M-V": {"on_each_member's_sign": {"agree": 2, "disagree": 0}, "on_each_pair's_order": {"agree": 1, "disagree": 0}, "mean_difference": -1.8, "mean_absolute_difference_as_percent_of_the_mean_size": 21.7, "mean_absolute_difference_in_changes_between_members_as_percent_of_their_mean_size": 5.6}}}, {"quantity": "pKa, with no outer waters", "methods_and_checks": ["Single points in def2-TZVPD and SMD water, with any CCSD(T) in a local approximation (DLPNO) and near its basis limit, on B3LYP-D4's structures and vibrations of the lowest forms that a learned potential proposed, at 25 °C. Each species' form was chosen by ωB97M-V, allowing for outer waters, and so needn't be its lowest without them, or in another method. Against 184 pKa values of complexes and oxoacids that were measured, or follow from measured constants, ωB97M-V's values with no outer waters were 3.7 powers of ten off on average (61% of their mean size), with a mean error of −1.6. The other methods' average misses were: PBE0-D3(BJ) 3.7, r²SCAN-D4 3.6, LC-ωPBE-D3(BJ) 3.8, CCSD(T) 4.3 (on 98). Between like-charged cases that differ only in the ion or the ligand, the 1583 changes were off by 91% of their measured mean size, and 87% of the 1256 of a power of ten or more had the right sign. Within one oxidation state, the 564 changes were off by 118% of their measured mean size, and 85% of the 363 of a power of ten or more had the right sign. The check of ωB97M-V, whose marks were 2 powers of ten, 50% and 85%, was missed. "], "members": [{"member": "q = +1", "note": "[Sr(C₃H₃O₄)(H₂O)₆]⁺ + H₂O ⇌ [Sr(C₃H₂O₄)(H₂O)₇] + H⁺.", "ωB97M-V": 5.8, "PBE0-D3(BJ)": 8.5, "r²SCAN-D4": 6.9, "LC-ωPBE-D3(BJ)": 9.6}, {"member": "q = 0", "note": "[Sr(C₃H₂O₄)(H₂O)₇] ⇌ [Sr(C₃H₂O₄)(OH)(H₂O)₅]⁻ + H₂O + H⁺.", "ωB97M-V": 18.2, "PBE0-D3(BJ)": 19.6, "r²SCAN-D4": 18.2, "LC-ωPBE-D3(BJ)": 20.2}], "agreement": {"margin": 0.5, "all methods": {"on_each_member's_sign": {"agree": 2, "disagree": 0}, "on_each_pair's_order": {"agree": 1, "disagree": 0}}, "PBE0-D3(BJ) against ωB97M-V": {"on_each_member's_sign": {"agree": 2, "disagree": 0}, "on_each_pair's_order": {"agree": 1, "disagree": 0}, "mean_difference": 2.05, "mean_absolute_difference_as_percent_of_the_mean_size": 17.1, "mean_absolute_difference_in_changes_between_members_as_percent_of_their_mean_size": 10.5}, "r²SCAN-D4 against ωB97M-V": {"on_each_member's_sign": {"agree": 2, "disagree": 0}, "on_each_pair's_order": {"agree": 1, "disagree": 0}, "mean_difference": 0.55, "mean_absolute_difference_as_percent_of_the_mean_size": 4.6, "mean_absolute_difference_in_changes_between_members_as_percent_of_their_mean_size": 8.9}, "LC-ωPBE-D3(BJ) against ωB97M-V": {"on_each_member's_sign": {"agree": 2, "disagree": 0}, "on_each_pair's_order": {"agree": 1, "disagree": 0}, "mean_difference": 2.9, "mean_absolute_difference_as_percent_of_the_mean_size": 24.2, "mean_absolute_difference_in_changes_between_members_as_percent_of_their_mean_size": 14.5}}}]}